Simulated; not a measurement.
{"formula": "Ba2HfTe2S2", "space_group": "I4/mmm", "property": "dielectric response", "method": {"name": "r²SCAN perturbation theory for the field, and r²SCAN+rVV10 finite displacements for the vibrations, at 0 K", "program": "dft"}, "notes": ["In our tests on crystals that have gaps under 1.5 eV and no Pb or Bi, the electronic permittivity was up to 40% off.", "The indices and the reflectance, at normal incidence, hold well below the gap and above the vibrations, and the polarisability is by Clausius and Mossotti's relation. A single permittivity is a mean over directions, and the single index and the reflectance follow from the mean electronic permittivity. The principal indices are listed lowest first, and the birefringence is their spread.", "Tensors have x along a and y in the plane of a and b, and a Born tensor is that of the atom at its site's listed position, with a row for each direction of the field.", "The listed frequencies are harmonic, at Γ and transverse, with each degenerate set given once. Stability away from Γ wasn't calculated.", "The remaining notes are on the crystal's structure and ground state.", "The ground state's two gaps alone don't show whether spin–orbit coupling has inverted the bands.", "With spin–orbit coupling a gap in r²SCAN+rVV10 is usually too narrow, unless the bands are inverted, so it needn't be nearer the real one than the gap without."], "caution": "Some of these results are doubtful; see the notes after them.", "structure": {"cell": {"a": 4.995, "c": 17.385}, "sites": [["Ba", "4e", 0, 0, 0.3689], ["Hf", "2a", 0, 0, 0], ["Te", "4e", 0, 0, 0.1674], ["S", "4c", 0, 0.5, 0]], "relaxed_in": "r²SCAN+rVV10", "starting_structure": "a guess, made by putting other elements into another crystal's structure, and relaxing or resizing it with learned potentials"}, "values": {"static_permittivity": 25.4, "electronic_permittivity": 7.78, "ionic_permittivity": 17.7, "refractive_index": 2.79, "principal_refractive_indices": [2.777, 2.777, 2.812], "birefringence": 0.035, "reflectance_below_the_gap": 0.223, "electronic_polarisability_Å3_per_formula_unit": 35.9, "static_permittivity_tensor": [[29.3, 0, 0], [0, 29.3, 0], [0, 0, 17.6]], "electronic_permittivity_tensor": [[7.71, 0, 0], [0, 7.71, 0], [0, 0, 7.91]], "born_charges_e": [{"site": "Ba", "mean": 2.66, "tensor": [[2.68, 0, 0], [0, 2.68, 0], [0, 0, 2.64]]}, {"site": "Hf", "mean": 6.94, "tensor": [[7.64, 0, 0], [0, 7.64, 0], [0, 0, 5.55]]}, {"site": "Te", "mean": -2.76, "tensor": [[-2.3, 0, 0], [0, -2.3, 0], [0, 0, -3.66]]}, {"site": "S", "mean": -3.38, "tensor": [[-2.05, 0, 0], [0, -6.34, 0], [0, 0, -1.75]]}], "infrared_active_frequencies_cm-1": [59, 87, 90, 120, 124, 189, 320], "permittivity_that_each_adds": [4.96, 0.43, 1.28, 6.57, 2.57, 0.23, 1.61], "other_optical_frequencies_cm-1": [53, 94, 96, 137, 151], "highest_polar_longitudinal_frequency_cm-1": 377}, "ground_state": {"method": "r²SCAN+rVV10", "program": "dft", "energy_above_hull_meV_per_atom": 0, "magnetic_order": "none"}, "notes_on_the_results": {"notes": ["The least direct gap is only 0.45 eV in r²SCAN+rVV10, whose gaps are usually too narrow, so the electronic permittivity and the figures that grow with it may be too large. In our tests r²SCAN's ε∞ was 7% above measurement in GaAs, but 29% in Cu₂O, whose band edge has d states.", "Of the 17.7 that the ions add to the mean permittivity, 6.57 comes from the vibration at 120 cm⁻¹ (kinetic energy 89% S), 4.96 from that at 59 cm⁻¹ (67% Hf and 23% Te) and 2.57 from that at 124 cm⁻¹ (47% Te and 47% Hf). The polar vibrations' mean frequency, weighted by what each adds and taken over inverse squares, is 88 cm⁻¹.", "The lowest optical vibration's kinetic energy is 58% Ba and 42% Te, and the highest one's 96% S.", "Spin–orbit coupling may invert the bands, and these values, which leave it out, could then be far off.", "The structure's symmetry forbids piezoelectricity.", "The remaining notes are on the crystal's structure and ground state.", "In r²SCAN+rVV10, a gap as narrow as this crystal's is often half the real one, or less."], "on_the_method": {"known_error": "In our tests against measurements, in r²SCAN, electronic permittivities over 5, in transition metals' compounds, were typically 16% too high (12 crystals), and static ones from 20 to 40 were 16% off (20, mostly measured at room temperature)."}}, "run_times": {"this_property": ["r²SCAN+rVV10 finite-difference Γ-point phonons with their ground state (7 atoms, 243 k-points): 52 s on 16 vCPUs (AMD EPYC).", "r²SCAN DFPT permittivity and Born charges with their ground state (7 atoms, 243 k-points, further k-points of its own for the field's response): 41 s on 16 vCPUs (AMD EPYC).", "Together these used 25 vCPU-minutes."]}}